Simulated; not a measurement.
{"formula": "Ti2NbAl", "space_group": "Cmcm", "property": "plasma frequency and Fermi velocity", "method": {"name": "r²SCAN", "program": "The DFT code and BoltzTraP2 26.3.1", "known_error": "In our tests on 28 metals, its plasma frequencies missed the measured ones by 13% in the median and were mostly too high, most of all in the magnets Fe and FeSn, at 1.7 and 2.6 times the measured."}, "notes": ["BoltzTraP2 interpolated the bands from 656 irreducible k-points. The sums over the Fermi surface are at 300 K, without spin–orbit coupling. The plasma frequency is Drude's, unscreened. All electrons are taken to have one mean free path λ, which isn't calculated. Correlations that make electrons heavier are left out."], "values": {"plasma_frequency_eV": 2.78, "rms_fermi_velocity_1e5_m_per_s": 2.7, "resistivity_times_mean_free_path_1e-16_ohm_m2": 18.2, "lowest_plasma_frequency_eV": 2.44, "highest_plasma_frequency_eV": 3.01, "resistivity_times_mean_free_path_along_best_axis_1e-16_ohm_m2": 15.5, "resistivity_times_mean_free_path_along_worst_axis_1e-16_ohm_m2": 22.0}, "structure": {"cell": {"a": 6.051, "b": 9.497, "c": 4.663}, "sites": [["Ti", "8g", 0.2356, 0.0971, 0.25], ["Nb", "4c", 0, 0.3614, 0.25], ["Al", "4c", 0, 0.8361, 0.25]], "relaxed_in": "r²SCAN", "starting_structure": "a calculated one from the Materials Project"}, "ground_state": {"method": "r²SCAN", "program": "dft", "energy_above_hull_meV_per_atom": 0, "magnetic_order": "none"}, "notes_on_the_results": {"notes": ["The plasma frequency is 3.01 eV along b, 2.86 along c and 2.44 along a, with a root mean square of 2.78. On their own k-mesh, these sums have 0.68 states per eV and atom at the Fermi level.", "The resistivity times λ is 15.5 × 10⁻¹⁶ Ω m² along b, 18.1 along c and 22.0 along a, with a harmonic mean of 18.2."]}, "run_times": {"this_property": ["r²SCAN single point with band energies (8 atoms, 360 k-points, bands at 105 k-points): 16 s on 4 vCPUs (AMD EPYC).", "r²SCAN single point with band energies, 4 runs (8 atoms, 360 k-points): from 9 s (bands at 266 k-points) to 13 s (bands at 656 k-points) on 16 vCPUs (AMD EPYC), summing to 44 s.", "BoltzTraP2, band interpolation and Boltzmann transport, 3 runs (8 atoms, 7 bands): from 3 s (266 irreducible k-points) to 5 s (656 irreducible k-points) on 4 vCPUs (Intel Xeon), summing to 12 s.", "Together these used 14 vCPU-minutes."]}}